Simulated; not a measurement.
{"formula": "GdAu2Si2", "space_group": "I4/mmm", "property": "surface energy and work function", "of": {"face": "(0 0 1)", "terminations": ["2 Au, with Si at 1.40 Å beneath it as cut", "Si, with Gd at 1.15 Å beneath it as cut"]}, "method": {"name": "r²SCAN on a slab", "program": "dft", "known_error": "In our r²SCAN tests on four faces of Fe and Ni, work functions were 0.25 to 1.0 eV too low, and Fe's mean surface energy matched measurement; other magnets' are untested."}, "notes": ["The slab was started in the crystal's magnetic order, and no other was tried at the face.", "The surface stress is rough: in our test on one face of a metal, it went from 0.8 to 1.9 N/m with the mesh and the thickness.", "The moments are sizes, for each element's outermost atoms, however deep those lie. Each is within a sphere whose radius is about 0.4 of its atom's shortest bond, so a change in that bond at the face changes the value by that alone.", "The cut breaks 22.0 Au–Si (2.55 Å) and 22.0 Gd–Au (3.32 Å) bonds per nm², for the two new faces together.", "The slab's two sides differ, so its energy and stress are their means, and any pair of numbers is in the order of the terminations.", "The slab is bare and stoichiometric. A learned potential (PET-OMat, with Tb for Gd) chose its cut and starting positions, from which r²SCAN relaxed it, with its middle held. A reconstruction may have been missed, and no other thickness was tried.", "The values leave out spin–orbit coupling.", "The remaining notes are on the crystal's structure and ground state.", "r²SCAN can choose the wrong magnetic order in a metal."], "values": {"mean_surface_energy_J_per_m2": 1.35, "work_function_eV": [4.4, 4.96], "mean_tensile_surface_stress_averaged_over_directions_N_per_m": 1.4, "outer_atoms_move_out_from_slab_middle_A": [{"Au": -0.22}, {"Si": 0.02}], "moment_within_spheres_of_topmost_atoms_μB": [{"Gd": 7.1}, {"Gd": 7.11}], "their_moment_within_spheres_in_the_crystal_μB": [{"Gd": 7.09}, {"Gd": 7.09}]}, "structure": {"cell": {"a": 4.263, "c": 10.2}, "sites": [["Gd", "2a", 0, 0, 0], ["Au", "4d", 0, 0.5, 0.25], ["Si", "4e", 0, 0, 0.3872]], "relaxed_in": "r²SCAN", "starting_structure": "a measured one from the Crystallography Open Database", "slab": {"atoms": 30, "thickness_A": 15.3, "surface_cell": {"a": 4.26, "b": 8.53, "gamma": 90.0}}}, "ground_state": {"method": "r²SCAN", "program": "dft", "energy_above_hull_meV_per_atom": 0, "magnetic_order": "antiferromagnetic"}, "notes_on_the_results": {"notes": ["Another cut of this face gives 1.52 J/m²."]}, "run_times": {"this_property": ["The learned potential PET-OMat, first guess at the structure, which DFT may not use (10 atoms): 8 s on 4 vCPUs (AMD EPYC).", "The learned potential PET-OMat, screening and relaxations of candidate slabs, 3 runs (at most 96 atoms): from 46 s (1 face) to 3.7 min (12 faces) on 16 vCPUs, summing to 5.5 min.", "r²SCAN relaxation in a fixed cell, 5 runs (spin-polarised, cell with vacuum): from 2.0 min (30 atoms, 45 k-points, 5 steps) to 4.3 min (40 atoms, 36 k-points, 6 steps) on 16 vCPUs (Intel Xeon), summing to 17 min.", "r²SCAN single point, 9 runs (spin-polarised): from 60 s (10 atoms, 1,183 k-points) to 5.8 min (20 atoms, 585 k-points) on 16 vCPUs, summing to 28 min.", "Together these used 14 vCPU-hours.", "These runs were for 5 cuts of its faces together."]}}